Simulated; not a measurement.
{"formula": "TbPO4", "space_group": "I4_1/amd", "property": "point defect", "of": {"defect": "C on O's site"}, "method": {"name": "r²SCAN supercell at one k-point, searched from several starting structures in PBEsol, relaxed in VASP, given its energies by single points in our DFT code, corrected for its size, and set against HSE06's band edges", "program": "VASP 6.6.1 for the supercells' structures, with our DFT code for their energies, our DFT code for the band edges and the permittivity, and pydefect 0.10.1 for the correction", "known_error": "Twenty-four acceptors' levels were 0.26 eV from measured ones on average, and mostly too deep; formation energies were 0.5 eV off for Schottky and Frenkel pairs, nearly all in halides, and a like calculation of neutral oxygen vacancies was 0.8 eV off. All those tests but the oxygen vacancies' had VASP's energies for the supercells, and not our DFT code's. The cells weren't relaxed again in our DFT code, which would usually change the energies only slightly. A capture's relaxation and emission peak are more sensitive to that."}, "notes": ["Charges from +4 to −2 were calculated, in a supercell of 72 atoms whose images lie 9.8 Å apart. There, at one mean-value k-point, away from Γ, VASP relaxed 23 defect structures with PBEsol, and then, with r²SCAN, the best at each charge that the defect held. A relaxation stops, often at its first step in the second functional, once it is predicted to gain under 4 meV more in the first or 8 meV in the second, and that gain is counted. One that runs out of steps may have up to 50 meV left. The size correction (after Kumagai and Oba) uses a static permittivity of 8.1 to 9.1 by axis.", "Aligned by the mean electrostatic potential, HSE06's valence-band top lies 0.82 eV below r²SCAN's, and its conduction-band bottom 0.34 eV above r²SCAN's, whose gap is 6.72 eV with the supercell's settings. The 4f electrons of Tb are held in the core, so any band edge, level or trapping that they would bring is left out. Unless it is said below, a deep level stays put while those edges move, so its depth changes by that edge's shift.", "The competing phases have Tb only as trivalent, so a real phase with another valence could raise the defect's least cost.", "A real Tb ion may take a hole itself, and turn tetravalent, so a state or level that has holes on other atoms may not be real.", "The remaining notes are on the crystal's structure and ground state.", "Tb is calculated as trivalent, with its 4f electrons held in the core, so their moment and levels are left out. Its PAW file is pslibrary's, regenerated with an added f projector that was set by agreement with VASP.", "Tb's filled 4f level can really lie above the anions' bands, and narrow the gap greatly.", "The gap in r²SCAN is usually too narrow, unless a real 4f level lies inside it."], "caution": "The crystal's structure or ground state is in some doubt; see the notes after the results.", "values": {"host_band_gap_eV": 7.88, "stable_charges": [4, 2, 1, 0, -1, -2], "further_charges_may_be_stable": true, "transition_levels": [{"charges": "+4/+2", "above_valence_band_eV": 1.19, "below_conduction_band_eV": 6.69}, {"charges": "+2/+1", "above_valence_band_eV": 1.65, "below_conduction_band_eV": 6.23}, {"charges": "+1/0", "above_valence_band_eV": 2.37, "below_conduction_band_eV": 5.51}, {"charges": "0/-1", "above_valence_band_eV": 4.18, "below_conduction_band_eV": 3.7}, {"charges": "-1/-2", "above_valence_band_eV": 5.18, "below_conduction_band_eV": 2.7}], "formation_energy_with_fermi_level_at_valence_band_top_eV": {"+4": null, "+3": -0.33, "+2": 0.39, "+1": 2.03, "0": 4.4, "-1": 8.58, "-2": 13.76}, "formation_energy_with_fermi_level_in_mid_gap_eV": 4.4, "growth_for_these_energies": {"favours_the_defect": "most", "chemical_potentials_from_elements_at_0_K_eV": {"C": 0.0, "O": -4.04}, "in_equilibrium_with": ["elemental C", "solid TbP from the Materials Project"]}, "unpaired_electrons": {"+4": 0, "+2": 0, "+1": 1, "0": 2, "-1": 1, "-2": 0}}, "structure": {"origin_choice": 2, "cell": {"a": 6.925, "c": 6.044}, "sites": [["Tb", "4a", 0, 0.75, 0.125], ["P", "4b", 0, 0.25, 0.375], ["O", "16h", 0, 0.0757, 0.2164]], "relaxed_in": "r²SCAN", "starting_structure": "a measured one from the Crystallography Open Database"}, "ground_state": {"method": "r²SCAN", "program": "our DFT code", "energy_above_hull_meV_per_atom": 0, "magnetic_order_without_4f_moments": "none"}, "notes_on_the_results": {"notes": ["The formation energies and levels are from single points in our DFT code with r²SCAN, at the same k-point, on the structures that VASP relaxed: the perfect cell's and the defect's at charges of +4, +3, +2, +1, 0, −1 and −2. The elements' energies are our DFT code's too, as the chemical potentials are. The structures, the spins, the orbitals that decide which states count and the relaxation that follows a capture are VASP's. So are r²SCAN's own gap and band edges above, and the energy by which the perfect crystal traps a carrier, which therefore compares only roughly with the energies here. Our DFT code holds the 4f electrons of Tb in the core too, with an f projector that was set by agreement with VASP.", "The level (+4/+2) takes more than one electron at once (negative U), and there the charge +3 lies 0.48 eV higher.", "At a charge of −2, it has 1 P at 1.60 Å and 2 Tb at 2.17 to 2.26 Å, where O had 1 P at 1.54 Å and 2 Tb at 2.32 to 2.39 Å. At a charge of −1, with one unpaired electron and 73% of the atoms' spin on one C, it has 1 P at 1.65 Å and 2 Tb at 2.29 to 2.40 Å, where O had 1 P at 1.54 Å and 2 Tb at 2.32 to 2.39 Å. At a charge of 0, with two unpaired electrons and 68% of the atoms' spin on one C, it has 1 P at 1.71 Å and 2 Tb at 2.39 to 2.52 Å, where O had 1 P at 1.54 Å and 2 Tb at 2.32 to 2.39 Å. At a charge of +1, with one unpaired electron and 74% of the atoms' spin on one C, it has 1 O at 1.50 Å, 1 P at 1.76 Å and 1 Tb at 2.37 Å, where O had 1 P at 1.54 Å and 1 Tb at 2.32 Å, and lies 0.7 Å off the site, and one O atom has moved 0.9 Å towards the defect's site. At a charge of +2, it has 2 O at 1.55 Å, 1 P at 1.84 Å and 1 Tb at 2.36 Å, where O had 1 P at 1.54 Å and 1 Tb at 2.32 Å, and lies 0.9 Å off the site, and 2 O atoms have moved 0.8 Å towards the defect's site.", "Where this defect's charge is +4, an atom has left its site, or a carrier lies some way off, so the defect has no clear centre. The size correction's point charge is then put at whichever of several places, among the defect's parts, makes the correction largest. One point charge describes so extended a defect only roughly, so that energy and its levels are less sure.", "O₂ is taken as no richer than at 1000 K and 1 bar, and all else is at 0 K. With the Fermi level near enough to the valence-band top, or less than 1.00 eV below the conduction-band bottom, its energy may be below zero, and if so it would form until it had pushed the Fermi level back.", "The size correction reaches 3.6 eV, so the energy at a charge of +4 and +3 is less sure. Its structure at a charge of +4 isn't described here, and may differ by bonds that are broken or made. No charge more positive than +4 was calculated, though it may reach one, so a level may be missing, and the formation energy too high. Each charge's spin was chosen at a k-point that splits degenerate levels, and in PBEsol unless another came close there, so a higher one may be the true one. Only the nearest neighbours are listed, so longer bonds may be left out. HSE06 often makes so wide a gap too narrow, by a few tenths of an eV or, in the widest, by over 2 eV, so levels may lie further from one edge or both than is given, and one just inside the true gap may be missed. The edges' error also passes into the formation energies of charged states, and of those with a shallow or localised carrier.", "At one or more charges, the potentials at the distant atoms, on which the correction for the supercell's size is aligned, disagree among themselves. So that correction is unusually uncertain there, and the values that it's likeliest to spoil aren't given.", "With two or more holes, this defect may have a lower structure than the search found, since the atoms around it can then bond or move in more ways than were tried. So the values that this is likeliest to change aren't given, and the others are for the structures that were found.", "The remaining notes are on the crystal's structure and ground state.", "Only estimates put some other structures of this formula higher, so one may still be lower. They rest partly on a stored DFT result in VASP's r²SCAN, shifted by a fit to the scale of our DFT code's r²SCAN, and partly on a structure that a learned potential relaxed, and DFT didn't."]}, "run_times": {"this_property": ["Our DFT code, r²SCAN single point (12 atoms, 4×4×4 k-mesh): 8 s on 4 vCPUs (Intel Xeon).", "Our DFT code, HSE06 single point with band energies (12 atoms, 32 k-points, bands at 2 k-points): 18 s on 16 vCPUs (Intel Xeon).", "Our DFT code, r²SCAN single point with band energies (12 atoms, 5×5×5 k-mesh, bands at 4 k-points): 9 s on 4 vCPUs (Intel Xeon).", "Our DFT code, r²SCAN DFPT Γ-point phonons, permittivity and Born charges with their ground state (12 atoms, 4×4×4 k-mesh): 43 s on 16 vCPUs (AMD EPYC).", "pydefect, finite-size charge corrections, 26 runs: 2 to 3 s each on 4 vCPUs, summing to 54 s.", "Our DFT code, r²SCAN single point, 8 runs (72 atoms, 1 k-point): from 11 s to 33 s (spin-polarised) on 16 vCPUs (Intel Xeon), summing to 2.9 min.", "Its runs, timed or not, include those on the perfect crystal, and any on an element, but not those behind its hull of competing phases."]}}